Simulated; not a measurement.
{"formula": "CsCuNpTe3", "space_group": "Cmcm", "property": "Mössbauer parameters", "of": {"nucleus": "237Np"}, "method": {"name": "r²SCAN+rVV10", "program": "dft", "known_error": "In our tests its isomer shifts missed 6 measured ones by 6 mm/s on average, of a range of 92."}, "notes": ["The parameters are for atoms at rest. They are calculated with harder PAW data than usual. Velocities are for the γ ray of 59.54 keV. The coupling is eQVzz, for the ground level's tabulated quadrupole moment Q of +3886 mb (Stone, IAEA, INDC(NDS)-0833, 2021).", "The isomer shift is against NpAl₂, from the density at the nucleus by a straight line that is fitted to the measured shifts of 6 sites. So few sites, of which only one is in a metal, make the known error itself unsure. The one of Np(VI) was missed by 16 mm/s when it was left out of the fit. We haven't compared this nucleus's calculated couplings with measured ones.", "Spin–orbit coupling is left out, which can move the gradients at and beside Np and Te. In our tests it moved some heavy elements' by next to nothing, and Bi's in Bi₂Se₃ by over half.", "The gradients are those of the magnetic state, whose order, uneven filling of the orbitals or slight distortion can give a site a gradient or an asymmetry that the structure's symmetry forbids.", "The remaining notes are on the crystal's structure and ground state.", "A partly filled 5f shell has several states in r²SCAN, and a calculation can end in one that is up to 0.1 eV per atom above the lowest, with another gap and another ranking of the magnetic orders.", "The ground state's moments on neptunium are the spins alone, without the orbital moments that spin–orbit coupling brings. The real moments on neptunium, and their order, may be quite different, or they may vanish.", "With moments on an open 5f shell, the gap in r²SCAN+rVV10 was typically one to two thirds of HSE06's in our tests, both without spin–orbit coupling, which may narrow them.", "r²SCAN+rVV10 can choose the wrong magnetic order, or give one to a crystal that really has none."], "caution": "The crystal's structure or ground state is in some doubt; see the notes after the results.", "values": {"sites": {"Np": {"isomer_shift_mm_per_s": 7, "quadrupole_coupling_mm_per_s": null}}}, "structure": {"cell": {"a": 4.357, "b": 16.632, "c": 11.431}, "sites": [["Cs", "4c", 0, 0.2578, 0.25], ["Cu", "4c", 0, 0.5351, 0.25], ["Np", "4a", 0, 0, 0], ["Te", "4c", 0, 0.9434, 0.25], ["Te", "8f", 0, 0.3776, 0.56]], "relaxed_in": "r²SCAN+rVV10", "starting_structure": "a calculated one from the Open Quantum Materials Database"}, "ground_state": {"method": "r²SCAN+rVV10", "program": "dft", "energy_above_hull_meV_per_atom": 0, "magnetic_order": "antiferromagnetic"}, "notes_on_the_results": {"notes": ["At Np the calculation gives a quadrupole coupling eQVzz of +10.17 mm/s, from Vzz = +5.20 at 12° to its shortest bond (to Te) and η = 0.11, with Vzz in 10²¹ V/m².", "No quadrupole coupling is given as a value, since the f shell may be partly filled, and this calculation can't be relied on for which of its orbitals are filled.", "No hyperfine field is given, since at Np it usually comes mostly from the 5f electrons' orbital moment, which needs spin–orbit coupling.", "The remaining notes are on the crystal's structure and ground state.", "The ground state's band edges weren't searched for again with spin–orbit coupling, so its gap with that may be too wide."]}, "run_times": {"this_property": ["r²SCAN+rVV10 single point with electric field gradients (24 atoms, 60 k-points, spin-polarised, 800 eV cutoff): 9.2 min on 32 vCPUs (Intel Xeon)."]}}